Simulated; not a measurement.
{"formula": "MoCrAl", "space_group": "I4mm", "property": "magnetic ground state among collinear orders", "method": {"name": "r²SCAN", "program": "dft", "known_error": "On metals of V to Ni other than oxides and halides in our tests, it told rightly whether a magnet has a net moment or is an antiferromagnet in 82 of 96, made strong magnets' net moments 14% too large on average, and gave moments to 13 of 22 that have no magnetic order. Its competing phases and elements may have used any of our builds. Put on one zero, their energies agreed within 0.13 meV per atom in nine of ten, but about one magnetic run in fifty ended in another state."}, "notes": ["The moments are spins alone, and a site's is that within a sphere whose radius is about 0.4 of its atom's shortest bond.", "r²SCAN puts the magnetic metals Cr, Fe and Co too low in energy beside many of their compounds, so one that has been made can seem unstable, most of all where that element is among its competing phases.", "Plain r²SCAN's moments in the antiferromagnetic metals that we tested were about right where the measured ones are large, but 1 to 2 μB too high where those are about 2 μB or less. Plain r²SCAN also gives moments, small or large, to many metals that have no magnetic order."], "caution": "Some of these results are doubtful; see the notes after them.", "structure": {"cell": {"a": 3.114, "c": 8.843}, "sites": [["Mo", "2a", 0, 0, 0], ["Cr", "2a", 0, 0, 0.3541], ["Al", "2a", 0, 0, 0.6799]], "relaxed_in": "r²SCAN", "starting_structure": "a calculated one from the Alexandria database"}, "values": {"magnetic_order": "antiferromagnetic", "kind_of_order_is_decided_in_this_method": true, "net_moment_μB_per_formula_unit": 0.0, "site_moments_μB": {"Mo": [0.8, -0.8], "Cr": [1.79, -1.79], "Al": [0.04, -0.04]}, "list_of_orders": [{"order": "the ground state's order (spins opposed in all of the Cr–Mo pairs at 2.54 Å, none of the Cr–Cr pairs at 3.11 Å, none of the Cr–Mo pairs at 3.13 Å and none of the Cr–Cr pairs at 4.39 Å)", "energy_meV_per_magnetic_atom": -105}, {"order": "parallel spins on Cr with Mo opposed (0.5 μB on Mo)", "energy_meV_per_magnetic_atom": 0}, {"order": "spins opposed in all of the Cr–Cr pairs at 3.11 Å and none at 4.39 Å (no moment on Mo and 0.8 μB on Cr)", "energy_meV_per_magnetic_atom": 73}]}, "ground_state": {"method": "r²SCAN", "program": "dft", "energy_above_hull_meV_per_atom": 135}, "notes_on_the_results": {"notes": ["By their coarse meshes of k-points, the list's energies can be several meV off.", "Spins are parallel out to 4.40 Å, and opposed in all of the Cr–Cr pairs at 4.94 Å and in none at 6.23 Å. The spins form alternating (001) layers, 4.4 Å apart.", "This is the lowest state found from 12 collinear starts. The list's distances and energies, per Cr, are from rougher runs with fewer k-points, on the structure relaxed from parallel spins. With the two compared states relaxed and with the full k-points, this state lies 107 meV per Cr below parallel spins. The list leaves out further states, from +77 up."]}}